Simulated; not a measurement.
{"formula": "CaYAl4", "space_group": "F-43m", "property": "Bader charges", "method": {"name": "r²SCAN, with Bader's analysis of the density", "program": "our DFT code", "known_error": "In our tests on over 100 crystals, our DFT code's and VASP's mean charges of an element differed by 0.01 e in the median, and by about 0.3 e at most, in perchlorates, where our DFT code's match a calculation with all the electrons."}, "notes": ["A Bader charge is not an oxidation state: in a salt it's usually smaller, and in an alloy it also counts how the atoms share the space.", "Our own script averages the atoms' charges, and gives any maximum of the density on a bond between two like atoms of a non-metal or metalloid to those atoms.", "Electrons between the atoms, as in an electride, count as an atom's unless the density has a maximum there."], "values": {"mean_charges_e": {"Ca": 1.24, "Y": 1.42, "Al": -0.67}, "mean_basin_volumes_Å3": {"Ca": 14.0, "Y": 17.9, "Al": 22.9}}, "structure": {"cell": {"a": 7.909}, "sites": [["Ca", "4a", 0, 0, 0], ["Y", "4c", 0.25, 0.25, 0.25], ["Al", "16e", 0.6247, 0.6247, 0.6247]], "relaxed_in": "r²SCAN", "starting_structure": "a calculated one, made by putting other elements into a structure from the Materials Project or the Crystallography Open Database and relaxing it with the learned potential PET-OMat"}, "ground_state": {"method": "r²SCAN", "program": "our DFT code", "energy_above_hull_meV_per_atom": 17, "magnetic_order": "none"}, "run_times": {"this_property": ["Our DFT code, r²SCAN single point with Bader charges (6 atoms, 9×9×9 k-mesh): 9 s on 4 vCPUs (AMD EPYC)."]}}